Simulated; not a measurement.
{"formula": "Eu3As2S8", "space_group": "R-3c", "property": "band gap", "method": {"name": "HSE06, without phonons or spin–orbit coupling", "program": "our DFT code", "known_error": "In our tests on three rock-salt chalcogenides of divalent europium, HSE06's gap was 1 to 1.5 eV narrower than the measured one, and we have no test on its other compounds."}, "notes": ["With divalent europium this gap depends on the code: VASP's is usually about 0.3 eV narrower than our DFT code's.", "HSE06's band edges were sought on its k-mesh, at points where the ground state's bands lie at or near their edges, and where its own levels pointed to a narrower gap. So a place that symmetry doesn't fix is usually taken from those bands, and is only rough.", "HSE06 with spin–orbit coupling isn't set up here for magnets.", "Coordinates of k are in the reciprocal axes of the conventional cell.", "The remaining notes are on the crystal's structure and ground state.", "r²SCAN can make the volume of a compound of divalent Eu 5% too small.", "r²SCAN puts europium's filled 4f states too high, so the real gap may be much wider than r²SCAN's.", "r²SCAN+rVV10 can choose the wrong magnetic order, or give one to a crystal that really has none."], "caution": "The crystal's structure or ground state is in some doubt; see the notes after the results.", "structure": {"cell": {"a": 9.078, "c": 27.301}, "sites": [["Eu", "18e", 0.3216, 0, 0.25], ["As", "12c", 0, 0, 0.1599], ["S", "12c", 0, 0, 0.0788], ["S", "36f", 0.0369, 0.2435, 0.6858]], "relaxed_in": "r²SCAN+rVV10", "starting_structure": "a measured one from the Crystallography Open Database"}, "values": {"band_gap_eV": 1.62, "gap_type": "direct", "valence_top_at": "near k = (0.01, 0.48, 0.02)", "conduction_bottom_at": "near k = (0.01, 0.48, 0.02)", "least_direct_gap_eV": 1.62, "band_gap_with_spin_orbit_eV": null}, "ground_state": {"method": "r²SCAN+rVV10", "program": "our DFT code", "energy_above_hull_meV_per_atom": 39, "band_gap_eV": 0.29, "magnetic_order": "antiferromagnetic", "kind_of_order_is_decided_in_this_method": false}, "notes_on_the_results": {"notes": ["The valence bands are as high at Γ, to within 0.01 eV.", "The remaining notes are on the crystal's structure and ground state.", "Its volume ends 5% smaller than in the measured structure from which it began, which is beyond the usual error.", "The magnetic order is undecided, since the lowest states are too close to rank with confidence.", "The gap depends on the order: in r²SCAN+rVV10 and on the same k-points, another state, with a net moment of 7.0 μB per formula unit, has a gap that is 0.07 eV narrower."]}, "run_times": {"this_property": ["Our DFT code, HSE06 single point with band energies (26 atoms, 16 k-points, bands at 3 k-points, spin-polarised): 1.9 min on 32 vCPUs (AMD EPYC)."]}}